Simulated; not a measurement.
{"formula": "SrPdZn2Si", "space_group": "Imm2", "property": "orbital make-up of the electronic states", "method": {"name": "r²SCAN, with Löwdin's projections of the states", "program": "our DFT code", "known_error": "In our tests on 61 crystals, our DFT code and VASP agreed within 0.05 eV on a centre and 1 point on a share nine times in ten, but another choice of orbitals often changes a share by 10 to 60% of itself, and typically moves a centre by 0.1 eV, or by 0.3 for an early metal's d and 0.7 for a metal's p."}, "notes": ["Our DFT code projects the states on free atoms' orbitals, made orthogonal by Löwdin's method, and our own script averages over energy, so counts and shares are approximate.", "A shell's centre is the mean energy of the middle 80% of its filled states, over all its element's atoms, and its marks are the means around their 10% and 90% points. Its count includes its share of the bonds, so a formally empty shell has one too.", "In our tests against measurement (in arXiv:1505.05245 and arXiv:2007.11150), r²SCAN put the d states of Zn and Cd 1.6 to 3.2 eV too high.", "Energies are from the Fermi level, and states are counted down to −12 eV, or −17 for Zn 3d and Si 3p. A shell may have gaps between its marks, so its centre is a mean and needn't be a level. Weight in a distant band can pull a mark far out, and the centre too.", "Densities of states are of both spins, and are converged to about 5%, except beside narrow peaks and in dips. Those at the Fermi level are averaged over about 0.1 eV, so beside a steep edge they take in its tail.", "The rest of the states lies in shells that aren't named, such as most elements' outer s, or in no orbital, as between the atoms. Most metals' empty p shells aren't projected on, so their neighbours' counts and shares take in part of that weight.", "The empty d shell of Sr is projected on for the shares, and not for the counts.", "The d shell of Sr is wide enough to take in part of the neighbours' states, so its weight at the Fermi level can be too high."], "values": {"filled_shells": {"Pd 4d": {"electrons_per_atom": 9.5, "centre_eV": -3.28, "lower_mark_eV": -4.7, "upper_mark_eV": -1.8}, "Zn 3d": {"electrons_per_atom": 10.0, "centre_eV": -7.49, "lower_mark_eV": -7.8, "upper_mark_eV": -7.1}, "Si 3p": {"electrons_per_atom": 3.8, "centre_eV": -2.78, "lower_mark_eV": -5.8, "upper_mark_eV": -0.5}}, "states_at_the_fermi_level_per_eV_per_atom": 0.42, "mean_states_per_eV_per_atom_in_ranges_from_the_fermi_level": {"−1.5 to 0 eV": 0.47, "−0.3 to 0 eV": 0.37, "0 to 0.3 eV": 0.43, "0 to 1.5 eV": 0.35}, "shares_at_the_fermi_level_percent": {"Si 3p": 28, "Sr 4d": 28, "Pd 4d": 13, "Zn 3d": 1, "the rest": 30}, "states_at_the_fermi_level_per_eV_per_atom_of_its_element": {"Sr 4d": 0.59, "Pd 4d": 0.26, "Zn 3d": 0.012, "Si 3p": 0.59}}, "structure": {"cell": {"a": 4.338, "b": 4.39, "c": 10.114}, "sites": [["Sr", "2a", 0, 0, 0], ["Pd", "2b", 0, 0.5, 0.2617], ["Zn", "2a", 0, 0, 0.619], ["Zn", "2b", 0, 0.5, 0.7523], ["Si", "2a", 0, 0, 0.3696]], "relaxed_in": "r²SCAN", "starting_structure": "a calculated one from the Alexandria database"}, "ground_state": {"method": "r²SCAN", "program": "our DFT code", "energy_above_hull_meV_per_atom": 60, "magnetic_order": "none"}, "notes_on_the_results": {"notes": ["Within 1.5 eV of the Fermi level the density of states, per eV and atom and averaged over about 0.1 eV, is highest (0.67) at −1.20 eV. It stays above half of that from −1.88 to +0.47 eV, which reaches beyond those 1.5 eV. Within 1.5 eV of the Fermi level it is lowest (0.31) at the upper end of that range."]}, "run_times": {"this_property": ["Our DFT code, r²SCAN single point with density of states, 2 runs (5 atoms, 9×9×9 k-mesh, 17×17×17 k-mesh for the density of states): 23 to 26 s each on 16 vCPUs (AMD EPYC).", "Of these, the runs added for the analysis of the shells (methods run: r²SCAN) used 6.1 vCPU-minutes.", "Of these, the runs added for the analysis of the Fermi level (methods run: r²SCAN) used 6.9 vCPU-minutes.", "A calculation may also rest on runs that weren't added for it."]}}